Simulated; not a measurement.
{"formula": "NiInF6", "space_group": "P-1", "property": "phonon spectrum", "method": {"name": "harmonic phonons by finite displacements in r²SCAN+U", "program": "The DFT code for the forces and phonopy 4.13 for the interpolation, with our own scripts for the force constants and sums", "known_error": "In our tests of r²SCAN on magnetic insulators, mostly with a U, the highest optical frequency at Γ, without any longitudinal shift, was typically 1% from the measured one and at worst 35% (17 crystals), and the entropy, which lacks the spins' part, up to 22% too low (4)."}, "notes": ["The force constants are from frozen waves at 8 distinct wavevectors, on a superlattice that is at least 9 Å across.", "The LO–TO splitting is from Born charges and ε∞ found by perturbation theory with PBEsol+U, on the crystal as relaxed in PBEsol+U, with a U of 6.2 eV on Ni, so the longitudinal modes and the highest frequency are less sure than the rest.", "The optical frequencies at Γ are without the shift of the longitudinal modes.", "On a superlattice under 10 Å across the displacements may be off by 5% or more, since it has few of the long waves on which they rest.", "The sums over the modes are given whether or not the crystal survives to each temperature, and leave out anharmonicity, thermal expansion and the spins' part.", "An instability between the calculated wavevectors could be missed, as could a weak one to a uniform strain.", "The Debye temperature is that of a Debye spectrum with the same mean frequency, and can lie far from the usual one, which rests on the sound waves.", "The dispersion's lines are in the reciprocal axes of the conventional cell, and run from Γ up to the wave that doubles the primitive cell. A point with * is interpolated, which is least sure for the lowest branches, and can make a real mode imaginary. At ζ = 0 the longitudinal modes have their shift for that direction. On a superlattice under 10 Å across, a low mode with * can be off by half or more, as one was in our test of HfVGe.", "Wavevectors q are in the reciprocal axes of the conventional cell.", "The remaining notes are on the crystal's structure and ground state.", "In our tests on five chlorides and bromides, the gap in r²SCAN with a U was up to 1.5 eV too narrow. We have tested no fluoride, whose gap may be several eV too narrow.", "r²SCAN+U can choose the wrong magnetic order, or give one to a crystal that really has none.", "With a U, an order of the d orbitals can distort a crystal far more than it really does."], "caution": "Some of these results are doubtful; see the notes after them.", "structure": {"cell": {"a": 4.911, "b": 4.969, "c": 5.35, "alpha": 64.76, "beta": 62.79, "gamma": 62.14}, "sites": [["Ni", "1a", 0, 0, 0], ["In", "1h", 0.5, 0.5, 0.5], ["F", "2i", 0.0807, 0.7732, 0.7678], ["F", "2i", 0.2385, 0.6139, 0.2445], ["F", "2i", 0.372, 0.0893, 0.765]], "relaxed_in": "r²SCAN+U (U = 2.4 eV on Ni)", "starting_structure": "a calculated one, made by putting other elements into a structure from the Materials Project or the Crystallography Open Database and relaxing it with the learned potential PET-OMat"}, "values": {"has_imaginary_modes": false, "highest_frequency_cm-1": 656, "optical_frequencies_at_gamma_cm-1": [140, 146, 154, 166, 170, 202, 234, 238, 269, 275, 277, 298, 325, 346, 368, 386, 447, 524, 583, 586, 596], "highest_longitudinal_frequency_at_gamma_cm-1": 652, "frequencies_at_zone_boundary_cm-1": {"q = (1/2, 1/2, 0)": [61, 73, 92, 123, 142, 159, 171, 180, 192, 220, 251, 255, 257, 282, 315, 357, 375, 386, 390, 522, 526, 570, 588, 598], "q = (1/2, 0, 1/2)": [62, 64, 101, 124, 137, 150, 171, 179, 194, 237, 243, 245, 261, 278, 284, 328, 351, 374, 409, 520, 540, 572, 584, 594], "q = (0, 1/2, 1/2)": [66, 68, 96, 122, 147, 157, 167, 184, 199, 213, 234, 249, 281, 285, 305, 353, 380, 388, 390, 522, 523, 569, 589, 598], "q = (1/2, 0, 0)": [72, 93, 104, 122, 136, 156, 157, 185, 206, 230, 232, 269, 287, 293, 317, 334, 351, 368, 372, 479, 513, 574, 593, 644], "q = (1/2, 1/2, 1/2)": [78, 101, 107, 118, 126, 143, 160, 181, 189, 223, 248, 271, 285, 286, 314, 331, 344, 367, 368, 486, 517, 570, 588, 649], "q = (0, 0, 1/2)": [79, 96, 120, 120, 126, 159, 168, 169, 210, 227, 241, 265, 265, 299, 310, 338, 355, 363, 372, 478, 515, 570, 592, 656], "q = (0, 1/2, 0)": [82, 87, 101, 126, 135, 145, 158, 172, 212, 232, 239, 273, 276, 304, 319, 328, 361, 362, 378, 478, 509, 569, 595, 643]}, "dispersion_cm-1": {"(ζ, 0, 0)": {"ζ = 0": [0, 0, 0, 140, 154, 164, 170, 175, 204, 238, 240, 269, 275, 277, 298, 325, 351, 369, 393, 447, 534, 585, 596, 642], "ζ = 1/8*": [30, 34, 41, 135, 146, 171, 173, 176, 199, 228, 251, 266, 275, 285, 298, 325, 351, 366, 392, 451, 531, 584, 596, 642], "ζ = 1/4*": [54, 64, 77, 126, 135, 168, 173, 184, 194, 222, 255, 264, 280, 292, 309, 326, 346, 363, 387, 462, 525, 581, 595, 644], "ζ = 3/8*": [68, 86, 100, 123, 129, 160, 166, 184, 202, 222, 244, 267, 287, 291, 320, 330, 346, 364, 380, 474, 517, 576, 594, 644], "ζ = 1/2": [72, 93, 104, 122, 136, 156, 157, 185, 206, 230, 232, 269, 287, 293, 317, 334, 351, 368, 372, 479, 513, 574, 593, 644]}, "(0, ζ, 0)": {"ζ = 0": [0, 0, 0, 140, 146, 154, 170, 180, 216, 234, 238, 269, 275, 277, 298, 325, 357, 375, 403, 447, 532, 583, 596, 636], "ζ = 1/8*": [31, 33, 40, 132, 137, 167, 171, 181, 205, 231, 244, 268, 275, 282, 302, 325, 355, 374, 400, 451, 529, 581, 597, 637], "ζ = 1/4*": [58, 63, 77, 117, 132, 168, 172, 185, 194, 227, 248, 267, 276, 294, 311, 324, 351, 372, 391, 462, 522, 575, 597, 640], "ζ = 3/8*": [76, 82, 99, 116, 128, 159, 162, 176, 206, 227, 245, 269, 277, 302, 321, 322, 354, 368, 383, 472, 514, 571, 596, 642], "ζ = 1/2": [82, 87, 101, 126, 135, 145, 158, 172, 212, 232, 239, 273, 276, 304, 319, 328, 361, 362, 378, 478, 509, 569, 595, 643]}, "(0, 0, ζ)": {"ζ = 0": [0, 0, 0, 140, 154, 154, 169, 189, 205, 234, 238, 269, 277, 280, 298, 325, 347, 377, 386, 447, 536, 586, 596, 645], "ζ = 1/8*": [28, 33, 43, 139, 150, 154, 168, 187, 205, 234, 241, 268, 277, 282, 299, 326, 347, 374, 385, 451, 534, 584, 596, 647], "ζ = 1/4*": [53, 62, 81, 133, 142, 154, 166, 179, 208, 235, 241, 266, 274, 291, 301, 332, 346, 368, 382, 461, 528, 578, 594, 651], "ζ = 3/8*": [72, 86, 108, 125, 133, 157, 164, 174, 209, 232, 239, 264, 269, 300, 303, 340, 348, 363, 377, 473, 520, 573, 593, 655], "ζ = 1/2": [79, 96, 120, 120, 126, 159, 168, 169, 210, 227, 241, 265, 265, 299, 310, 338, 355, 363, 372, 478, 515, 570, 592, 656]}}, "density_of_states": {"bin_width_cm-1": 40, "percent_of_modes": [1, 6, 7, 12, 9, 8, 11, 9, 7, 10, 0, 1, 5, 2, 9, 3, 1]}, "mean_frequency_cm-1": 294, "mean_frequency_by_element_cm-1": {"Ni": 328, "In": 174, "F": 308}, "debye_temperature_of_the_mean_frequency_K": 564, "widest_gap_cm-1": 38, "branch_groups": [{"branches": 19, "range_cm-1": [0, 409], "kinetic_energy_percent": {"F": 73, "In": 15, "Ni": 12}}, {"branches": 5, "range_cm-1": [447, 656], "kinetic_energy_percent": {"F": 81, "Ni": 15}}], "zero_point_energy_meV_per_atom": 54.7, "vibrational_free_energy_meV_per_atom": {"50 K": 54, "100 K": 52, "200 K": 41, "298 K": 21, "600 K": -78, "1000 K": -267}, "vibrational_entropy_J_per_K_mol_atoms": {"50 K": 1.8, "100 K": 6.2, "200 K": 15.6, "298 K": 23.2, "600 K": 38.9, "1000 K": 51.2}, "isochoric_heat_capacity_J_per_K_mol_atoms": {"50 K": 3.7, "100 K": 9.7, "200 K": 17.2, "298 K": 20.6, "600 K": 23.7, "1000 K": 24.5}, "isochoric_specific_heat_at_298_K_J_per_g_K": 0.573, "mean_on_site_force_constant_N_per_m": {"Ni": 487, "In": 311, "F": 135}, "rms_displacement_along_one_axis_at_298_K_Å": {"Ni": 0.08, "In": 0.087, "F": 0.114}, "rms_displacement_along_one_axis_at_0_K_Å": {"Ni": 0.038, "In": 0.036, "F": 0.063}, "rms_displacement_by_axis_at_298_K_Å": {"Ni": {"a": 0.082, "b": 0.083, "c": 0.079}, "In": {"a": 0.09, "b": 0.091, "c": 0.085}, "F": {"a": 0.111, "b": 0.114, "c": 0.115}}}, "ground_state": {"method": "r²SCAN+U", "program": "dft", "energy_above_hull_meV_per_atom": 23, "magnetic_order": "ferromagnetic", "kind_of_order_is_decided_in_this_method": false}, "notes_on_the_results": {"notes": ["The zone's boundary is listed only where a wave doubles the cell. The softest mode there has 45% of its kinetic energy on In, 34% on F and 21% on Ni.", "The forces are those of its calculated ferromagnetic order at 0 K.", "Its d or f orbitals are ordered, and how its modes split depends on which of their states the search found.", "The remaining notes are on the crystal's structure and ground state.", "The crystal's relaxation began in space group R-3 with 8 atoms in the primitive cell, and didn't keep that symmetry.", "The magnetic order is undecided, since the lowest states are too close to rank with confidence.", "The gap depends on the order: in r²SCAN+U and on the same k-points, another state, with opposed spins and no net moment, has a gap that is 0.15 eV wider."]}, "run_times": {"this_property": ["r²SCAN+U single point, 124 runs (spin-polarised): from 14 s (8 atoms, 288 k-points) to 54 s (16 atoms, 144 k-points) on 16 vCPUs (AMD EPYC), summing to 68 min.", "PBEsol+U single point, 4 runs (8 atoms, spin-polarised): from 10 s (48 k-points, light settings) to 16 s (100 k-points) on 4 vCPUs (AMD EPYC), summing to 50 s.", "PBEsol+U single point (8 atoms, 392 k-points, spin-polarised): 11 s on 16 vCPUs (AMD EPYC).", "PBEsol+U search for the lowest filling of the orbitals, 2 runs (8 atoms, 3×3×3 k-mesh, spin-polarised, light settings): 6 to 12 s each on 4 vCPUs (AMD EPYC).", "PBEsol+U relaxation (8 atoms, 100 k-points, spin-polarised, 8 steps): 12 s on 16 vCPUs (AMD EPYC).", "PBEsol+U single point with band energies, 3 runs (8 atoms, 392 k-points, spin-polarised): from 12 s (bands at 59 k-points) to 14 s (bands at 325 k-points) on 16 vCPUs (AMD EPYC), summing to 39 s.", "PBEsol+U DFPT permittivity and Born charges with their ground state (8 atoms, 240 k-points, further k-points of its own for the field's response, spin-polarised): 37 s on 16 vCPUs (AMD EPYC).", "phonopy, phonon spectrum and thermal properties from given force constants (8 atoms): 5 s on 4 vCPUs (AMD EPYC).", "phonopy, phonon density of states from given force constants (8 atoms): 5 s on 4 vCPUs (AMD EPYC).", "phonopy, phonon dispersion from given force constants (8 atoms): 2 s on 4 vCPUs (AMD EPYC).", "Together these used 19 vCPU-hours."]}}